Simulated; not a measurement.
{"formula": "SrPdIn", "space_group": "Pbcm", "property": "optical response and colour of a metal", "method": {"name": "r²SCAN", "program": "dft", "known_error": "In our tests on 21 metals, its reflectance near 633 nm missed the measured one by 4 percentage points in the median, but by 19 to 28 in copper, TiN and AuAl₂, and in an earlier test by 38 in VN."}, "notes": ["The spectrum is that of independent particles, without local fields or spin–orbit coupling. The free electrons' damping isn't calculated, but taken as 0.1 eV. The transitions between bands are smeared by 0.1 eV, and their lifetimes, which would smooth peaks and dips, are left out.", "A reflectance is a flat surface's at normal incidence, and the colour is that of its mirror reflection in daylight. They and ε are means over polarisations. The film is free-standing and has that mean ε, and the sunlight is AM1.5G. The sphere is far smaller than the wavelength, and a value for a range is a mean over photon energy.", "The lowest plasmon is taken as the first energy at which ε₁ rises through zero with an ε₂ under 2, or under 5 if that zero is sharp. The strongest peak of energy loss can lie far higher. Over 8 eV ε₁ often grazes zero, so the plasmon can be many eV wide, and another zero could have counted. Its energy hasn't been tested against measurement."], "caution": "The crystal's structure or ground state is in some doubt; see the notes after the results.", "structure": {"cell": {"a": 5.979, "b": 8.247, "c": 6.242}, "sites": [["Sr", "4d", 0.145, 0.0954, 0.25], ["Pd", "4d", 0.3636, 0.4696, 0.25], ["In", "4c", 0.6148, 0.25, 0]], "relaxed_in": "r²SCAN", "starting_structure": "a calculated one from the Alexandria database"}, "values": {"unscreened_plasma_energy_of_free_electrons_eV": 3.45, "least_unscreened_plasma_energy_over_polarisations_eV": 1.61, "polarisation_of_plasmon_and_onset": "along b", "lowest_plasmon_eV": 9.96, "interband_onset_eV": null, "reflectance_percent": {"450 nm": 55, "550 nm": 64, "633 nm": 65, "650 nm": 65}, "permittivity_at_633_nm": {"ε1": -8.3, "ε2": 15}, "interband_ε2": {"0.5 eV": 68, "0.75 eV": 49, "1 eV": 35, "1.25 eV": 25, "1.5 eV": 20, "2 eV": 15, "3 eV": 5.5, "5 eV": 4.2}, "plasmonic_quality_−ε1/ε2_at_633_nm": 0.54, "colour_CIELAB": {"L*": 84, "a*": -3, "b*": 7, "C*": 8}, "sunlight_absorbed_by_an_opaque_piece_percent": 37, "daylight_through_a_10_nm_film_percent": 33, "width_of_hyperbolic_range_eV": 0.0, "absorption_of_a_small_sphere_in_water_um2_per_um3": {"400 to 700 nm": 29, "700 to 1350 nm": 4.8}, "mean_interband_ε2_from_800_to_2500_nm": 38}, "ground_state": {"method": "r²SCAN", "program": "dft", "energy_above_hull_meV_per_atom": 41, "magnetic_order": "none"}, "notes_on_the_results": {"notes": ["The free electrons' plasma energy is 3.45 eV (1.6 along a, 4.4 along b and 3.7 along c). The plasmon is given for light polarised along b, where the crystal conducts best. That polarisation's ε₁ first rises through zero at 6.41 eV, but with an ε₂ of 2.4 that is too damped to count as a plasmon. With such a loss a zero counts only if its width is under a fifth of its energy, and this one's width is 3.71 eV. The lowest zero that is sharp, or has little loss, is the plasmon at 9.96 eV.", "Up to 8 eV, the mean ε₂ of the transitions between bands has local peaks of 69 at 0.5 eV and 6.6 at 3.7 eV. For light polarised along b, the ε₂ of the transitions between bands is already over 1 at 0.3 eV, the lowest energy that is looked at, so no onset is given. A clear window, in which it stays under 1 just above the plasmon, is looked for only where the plasmon lies under 5 eV.", "At 633 nm, by axis, ε is 0.58 + 19i along a, −13 + 14i along b and −13 + 12i along c. Depending on the polarisation, it reflects 53% along a, 70% along b and 71% along c, a contrast of 18 points.", "Between 0.5 and 5 eV, a small sphere of it in water absorbs with its most prominent peak at 3.13 eV, where its cross-section for each volume is 59 μm² per μm³ and ε is −3.2 + 4.5i for the polarisation that absorbs most. By 5 eV that cross-section has risen further, to 101. The sphere's plasmon needs ε₁ near −3.5 and a small ε₂.", "From 0.3 eV, the lowest energy that is looked at, to 1.99 eV, ε₁ is negative for one polarisation and positive for another, and that is the widest of several such stretches. But to count as hyperbolic it has to be larger in size than ε₂ in both, and no such range is 0.05 eV wide. Within that stretch it comes nearest at 0.39 eV, where ε is 19 + 29i along a, −59 + 84i along b and −15 + 116i along c.", "The remaining notes are on the crystal's structure and ground state.", "The crystal lies 41 meV per atom above another structure of this formula, one from the Materials Project in space group Pnma."]}, "run_times": {"this_property": ["r²SCAN single point with independent-particle optics (12 atoms, 200 k-points, 100-point k-mesh for the optics, 209 bands, k·p interpolation between the k-points): 3.8 min on 4 vCPUs (Intel Xeon)."]}}